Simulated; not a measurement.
{"title": "HF breaking the Si–Si back bond of (*Si)₂SiF₂, with H₂O as the proton's relay, on Si(100)-(2×1), with one H on each dimer atom (after 1 HF)", "sort": "cleavage of a back bond", "process": "chemical etching, by neutral molecules or atoms in a vacuum, with no ions, light or solvent", "equation": "(*Si)₂SiF₂ + HF(g) + H₂O(g) → (*Si)SiF₃ + *SiH + H₂O(g)", "notation": "A star marks an atom that is bound to the rest of the solid, a dot a dangling bond, and (g) one molecule or atom in the gas.", "surface": "Si(100)-(2×1), with one H on each dimer atom. On the reacting Si atom, F took the place of H. The surface had already been through (*Si)₂(*SiH)SiF + HF(g) → (*Si)₂SiF₂ + *SiH₂. Each earlier step gave the lowest such product that a search found, whatever its barrier.", "molecules": ["HF, hydrogen fluoride", "H₂O, water"], "series": [{"series": "A molecule breaks one of a surface atom's bonds (the etchant: HF; the surface: Si(100)-(2×1), with one H on each dimer atom; the site: 1; the bond: to *Si (a back bond); the atom's end groups: F₂; the atom's bonds to the solid: 2; the earlier steps: 1 × HF)", "what_changes": "the proton's relay", "here": "H₂O"}, {"series": "A molecule breaks one of a surface atom's bonds (the etchant: HF; the proton's relay: H₂O; the atom's end groups: F₂; the atom's bonds to the solid: 2; the earlier steps: 1 × HF; the kind of bond: one to the solid)", "what_changes": "the surface and its site, and where an atom has unlike bonds the one that breaks", "here": "Si(100)-(2×1), with one H on each dimer atom; site 1; (*Si)₂SiF₂; bond to *Si (a back bond)"}, {"series": "A molecule breaks one of a surface atom's bonds (the etchant: HF; the proton's relay: H₂O; the surface: Si(100)-(2×1), with one H on each dimer atom; the site: 1; the atom's end groups at first: F; the kind of bond: one to the solid; the earlier steps' gas: HF)", "what_changes": "the number of earlier steps on that atom, and where an atom has unlike bonds the one that breaks", "here": "1, (*Si)₂SiF₂, bond to *Si (a back bond)"}], "method": {"slab": "The slab was cut from the bulk crystal, with 7 atomic layers and an H-capped back. The lowest 2 layers and their H are held. For this record DFT relaxed all but the 32 held atoms of the slab's 82 (Si₅₆H₂₄F₂), in a periodic cell of 10.87 by 10.87 Å at 90° (1.18 nm²) that is 25 Å high.", "dft": "Plane-wave PAW DFT, with a cutoff of 570 eV (around which the plane waves fade out), a 2×2 mesh of k-points shifted from Γ by 0.5 and 0.5 of a step, Gaussian smearing of 0.01 eV and a dipole correction. Each gas is one molecule in a box, at the same cutoff. Structures were converged on r²SCAN+rVV10's own forces, to 0.03 eV/Å unless a doubt says otherwise, by our optimiser, in which a learned potential only chooses the next point. Each energy is then a single point with a search for lower electronic states, magnetic ones included. The values in HSE06-D3(BJ), rev-vdW-DF2, RPBE and ωB97M-V are such single points on r²SCAN+rVV10's structures, and not those methods' own minima or saddles. RPBE has no dispersion term, so can put a state that dispersion binds, as it does a large adsorbed molecule, far too high.", "search": "Paths were searched with the potential PET-MAD (PET-MAD-S 1.6, learned from r²SCAN without spin), with D3(BJ) added. From 2 choices of reacting atoms it relaxed 155 poses with the bonds half made, tried to climb from 5 of them to saddles, and drove the bonds from 16 other starts, and found 10 paths, repeats included. 5 of the lowest paths were then tried in DFT. The record gives one that runs downhill from the gas if there is one, and otherwise the lowest, preferring those without side reactions. Each saddle has a negative curvature in DFT, and was followed down on both sides. A lower path, or another reaction altogether, may exist. Any barrier between the gas and the path's start wasn't searched for in DFT. Beside those counts, a second search from 24 new starts, with another learned potential, offered DFT two further paths. The lowest product was also sought by a second search, from new starts.", "clusters": "A value “on a cluster” is the slab's in ωB97M-V, plus the named method's less ωB97M-V's on H15F3OSi6, which is cut from each structure around the reacting atoms, with H on its 11 cut bonds. A gas is its own cluster. Those runs are the DFT code's, all-electron and scalar-relativistic, with the functionals in x2c-TZVPPall with added diffuse functions, and with no counterpoise correction. CCSD(T) is on restricted Hartree–Fock orbitals, with a frozen core and frozen natural orbitals, in x2c-TZVPPall, and MP2 adds the step to x2c-QZVPPall with diffuse functions, without extrapolating. Whatever the cluster leaves out, such as most of a molecule's binding by dispersion, stays the hybrid's. As a test of the cut, the change from r²SCAN+rVV10 to ωB97M-V in the barrier differs by 0.01 eV between cluster and slab, or 1% of that value.", "zero_point_terms": "They are harmonic, from the vibrations of 14 atoms at and around the reacting bonds, with all the others held.", "warnings": "The optimiser's points go through the program's interface for dynamics, which can warn of a trajectory's energy whenever the search jumps to an unrelated structure. A real change of electronic state at a given structure shows against its single point, and is then listed as a doubt."}, "known_errors": ["Where 17 saddles from the same search were set against experiments, mostly for small molecules on silicon and metals, r²SCAN+rVV10's energy from the gas was off by 0.38 eV on average (70% of their mean size), and too low in 16. Against seven measured activation energies of eliminations from silanes, halodisilanes and germanes in the gas, r²SCAN+rVV10 with zero-point terms was off by 0.18 eV on average (8%), and missed our mark on the changes between like reactions (0.28 eV off, or about 100% of their mean size). On those molecules ωB97M-V (7%) and CCSD(T) (5%) met our marks. The highest step of one atom's removal didn't predict the measured activation energies of eight whole etches of Si and SiO₂, and missed our mark. Three of those, all by halogens or their atoms, had a stage for which no path to a stable product was found, and the other five were off by 0.8 eV on average (about 80%).", "In a random 44 steps with a whole barrier, a harder search from another seed moved that by a mean 0.04 eV (3%), and lowered no highest saddle by over 0.05 eV, but in two it found only a barrier 0.3 or 0.5 eV (5 or 48%) higher. Of eight with a partial or stray path, it lowered one by 1.05 eV (75% of those barriers' mean). Of 11 with no barrier, it gave a saddle in one. ", "Energies are electronic ones, extrapolated to no smearing, with no zero-point, thermal or entropy terms and no spin–orbit coupling. They hold for this slab and coverage, and the slab's size wasn't varied for this case.", "A surface that earlier steps prepared may not be in its lowest form. "], "doubts": ["This is the flat monohydride, whereas a wafer that was last cleaned in HF is rougher and richer in H."], "reacting_bonds": {"mechanism_searched": "The reacting Si atom gains F, and the Si atom from which it parts gains H. The proton goes by way of H₂O, which takes it and gives up one of its own.", "site_and_mechanism": "by a relay", "bonds_to_form": ["Si49–F83", "O85–H84", "Si41–H86"], "bonds_to_break": ["F83–H84", "O85–H86", "Si49–Si41"]}, "outcome": "One saddle was found on the path.", "values": [{"quantity": "barrier", "definition": "The energy of the saddle less that of the adsorbed complex. The path itself starts 0.12 eV above the latter, and no barrier between those two was calculated.", "eV": {"r²SCAN+rVV10": 1.21, "CCSD(T) on a cluster": 1.61, "HSE06-D3(BJ)": 1.41, "rev-vdW-DF2": 1.25, "RPBE": 1.46, "ωB97M-V": 1.48}, "agreement": "The slab's 4 methods with dispersion span 0.27 eV, or 22% of r²SCAN+rVV10's value.", "zero_point_term_to_add_eV": {"r²SCAN+rVV10": -0.07}}, {"quantity": "saddle's energy from the gas", "definition": "The energy of the saddle less that of the reactants apart. It's negative where the saddle lies below the gas's level.", "eV": {"r²SCAN+rVV10": 0.36, "CCSD(T) on a cluster": 0.86, "HSE06-D3(BJ)": 0.68, "rev-vdW-DF2": 0.51, "RPBE": 1.36, "ωB97M-V": 0.68}, "agreement": "The slab's 4 methods with dispersion agree on the sign, and span 0.32 eV, or 89% of r²SCAN+rVV10's value. RPBE, without dispersion, has the same sign as r²SCAN+rVV10.", "zero_point_term_to_add_eV": {"r²SCAN+rVV10": 0.09}}, {"quantity": "reverse barrier", "definition": "The energy of the saddle less that of the path's end.", "eV": {"r²SCAN+rVV10": 1.77, "CCSD(T) on a cluster": 2.26, "HSE06-D3(BJ)": 1.83, "rev-vdW-DF2": 1.7, "RPBE": 1.86, "ωB97M-V": 2.14}, "agreement": "The slab's 4 methods with dispersion span 0.44 eV, or 25% of r²SCAN+rVV10's value.", "zero_point_term_to_add_eV": {"r²SCAN+rVV10": -0.01}}, {"quantity": "adsorption energy", "definition": "The energy of the adsorbed complex less that of the reactants apart. It's negative where the gas binds, before it reacts. Only places near the reacting sites were searched.", "eV": {"r²SCAN+rVV10": -0.85, "CCSD(T) on a cluster": -0.75, "HSE06-D3(BJ)": -0.73, "rev-vdW-DF2": -0.74, "RPBE": -0.1, "ωB97M-V": -0.8}, "agreement": "The slab's 4 methods with dispersion agree on the sign, and span 0.12 eV, or 14% of r²SCAN+rVV10's value. RPBE, without dispersion, has the same sign as r²SCAN+rVV10.", "zero_point_term_to_add_eV": {"r²SCAN+rVV10": 0.16}}, {"quantity": "reaction energy", "definition": "The energy of the products apart less that of the reactants apart. It's negative where the step releases energy. The surface after was relaxed from this path's end, and may not be in its lowest form.", "eV": {"r²SCAN+rVV10": -1.29, "CCSD(T) on a cluster": -1.27, "HSE06-D3(BJ)": -1.06, "rev-vdW-DF2": -1.11, "RPBE": -0.73, "ωB97M-V": -1.32}, "agreement": "The slab's 4 methods with dispersion agree on the sign, and span 0.26 eV, or 20% of r²SCAN+rVV10's value. RPBE, without dispersion, has the same sign as r²SCAN+rVV10.", "zero_point_term_to_add_eV": {"r²SCAN+rVV10": 0.03}}, {"quantity": "reaction energy before anything leaves", "definition": "The energy of the path's end less that of the reactants apart.", "eV": {"r²SCAN+rVV10": -1.41, "CCSD(T) on a cluster": -1.4, "HSE06-D3(BJ)": -1.15, "rev-vdW-DF2": -1.18, "RPBE": -0.5, "ωB97M-V": -1.46}, "agreement": "The slab's 4 methods with dispersion agree on the sign, and span 0.31 eV, or 22% of r²SCAN+rVV10's value. RPBE, without dispersion, has the same sign as r²SCAN+rVV10.", "zero_point_term_to_add_eV": {"r²SCAN+rVV10": 0.1}}, {"quantity": "desorption energy of what leaves", "definition": "The energy of the products apart less that of the path's end. It includes the surface's relaxation afterwards, and no barrier to it was searched for.", "eV": {"r²SCAN+rVV10": 0.12, "CCSD(T) on a cluster": 0.13, "HSE06-D3(BJ)": 0.09, "rev-vdW-DF2": 0.08, "RPBE": -0.23, "ωB97M-V": 0.13}, "agreement": "The slab's 4 methods with dispersion agree on the sign, and span 0.05 eV, or 42% of r²SCAN+rVV10's value. RPBE, without dispersion, has the opposite sign to r²SCAN+rVV10.", "zero_point_term_to_add_eV": {"r²SCAN+rVV10": -0.07}}], "rate_constants": {"about": "log₁₀ of rates in s⁻¹ over one saddle at one site, by harmonic transition-state theory. Each takes its method's energies, and r²SCAN+rVV10's quantum vibrations of the atoms that the zero-point terms cover, with those under 50 cm⁻¹ raised to that. The spread is that of the methods with dispersion. It isn't the whole error, since tunnelling, other paths, anharmonic motion and the other atoms' entropy are left out. None is given where a barrier is too low for the theory, or from a molecule that the method binds by under 3kT. They haven't been checked against measurements, and aren't rates of growth or etching.", "tables": [{"of": "From the adsorbed complex over the saddle. The molecule can desorb instead, so this doesn't rank gases by how readily they react.", "rates": [{"celsius": 25, "log10_per_second": {"r²SCAN+rVV10": -7.9, "CCSD(T) on a cluster": -14.7, "HSE06-D3(BJ)": -11.3, "rev-vdW-DF2": -8.6, "RPBE": null, "ωB97M-V": -12.4}, "spread_in_decades": 6.8}, {"celsius": 250, "log10_per_second": {"r²SCAN+rVV10": 0.1, "CCSD(T) on a cluster": -3.7, "HSE06-D3(BJ)": -1.8, "rev-vdW-DF2": -0.3, "RPBE": null, "ωB97M-V": -2.4}, "spread_in_decades": 3.8}, {"celsius": 600, "log10_per_second": {"r²SCAN+rVV10": 4.4, "CCSD(T) on a cluster": 2.1, "HSE06-D3(BJ)": 3.2, "rev-vdW-DF2": 4.2, "RPBE": null, "ωB97M-V": 2.8}, "spread_in_decades": 2.3}]}]}, "notes": ["A separate search over sites and conformers found no product of this equation alone that lies more than 0.05 eV below this path's.", "HSE06-D3(BJ)'s values are less sure, since the program warned of the saddle (dispersion reference change)."], "states": {"about": "All of these are r²SCAN+rVV10's, unless a key names another method. An atom's number is its place in the cell, and a bonded neighbour is any atom within about 1.3 times the sum of the covalent radii, which at a saddle can be a mere contact. Energies count from the surface before the step, with any arriving gas far away. An imaginary wavenumber is from DFT's curvature along a direction that the optimiser's model gave, so its size is a lower limit. Stiff vibrations are the harmonic ones above 1300 cm⁻¹, of the atoms around the reacting bonds alone. Bader's charges are left out where their basins were doubtful, and on a slab with covalent bonds between like atoms, where their signs can mislead. Löwdin's are on another scale, and are too positive by the electrons that their orbitals miss, as their mean shows. A slab's gap and edges are those of the whole thin slab at its k-points, surface states and underside included, so they aren't the material's own. Those points omit Γ, so they can overstate even the slab's gap, and serve only to compare states. Where a molecule has no bound empty level, its LUMO is a state of its box. The dipole is the whole cell's, and is positive where its positive end is on top.", "in_order": [{"state": "the surface before the step", "is": "a minimum", "lengths_Å": {"Si49–Si41": 2.34}, "stiff_vibrations_per_cm": [2166], "bonded_neighbours_Å": {"Si41": "Si49 2.34, Si37 2.35, Si50 2.36, Si34 2.37", "Si49": "F81 1.60, F80 1.61, Si48 2.34, Si41 2.34"}, "loewdin_charges_e": {"Si41": -0.07, "Si49": 1.23, "mean of all atoms": 0.04}, "gap_eV": {"r²SCAN+rVV10": 1.71, "HSE06-D3(BJ)": 2.15}, "band_edges_from_the_vacuum_eV": {"r²SCAN+rVV10": {"highest_filled": -5.43, "lowest_empty": -3.72}, "HSE06-D3(BJ)": {"highest_filled": -5.69, "lowest_empty": -3.54}}, "dipole_e_Å": -0.1}, {"state": "the first arriving gas", "is": "a molecule of HF", "lengths_Å": {"F83–H84": 0.92}, "stiff_vibrations_per_cm": [4095], "bonded_neighbours_Å": {"F83": "H84 0.92", "H84": "F83 0.92"}, "loewdin_charges_e": {"F83": -0.46, "H84": 0.53, "mean of all atoms": 0.04}, "homo_lumo_gap_eV": {"r²SCAN+rVV10": 9.73, "HSE06-D3(BJ)": 10.74}}, {"state": "the second arriving gas", "is": "a molecule of H₂O", "lengths_Å": {"O85–H86": 0.96}, "stiff_vibrations_per_cm": [1643, 3811, 3912], "bonded_neighbours_Å": {"O85": "H86 0.96, H87 0.96", "H86": "O85 0.96"}, "loewdin_charges_e": {"O85": -0.73, "H86": 0.43, "mean of all atoms": 0.04}, "homo_lumo_gap_eV": {"r²SCAN+rVV10": 7.22, "HSE06-D3(BJ)": 7.97}}, {"state": "the adsorbed complex", "is": "a minimum off the path, the lowest that was found with the gas whole, which may lie at another site", "energy_eV": -0.85, "lengths_Å": {"O85–H84": 1.59, "F83–H84": 0.96, "O85–H86": 0.96, "H87–F80": 1.93, "F83–Si50": 3.14}, "stiff_vibrations_per_cm": [1651, 2204, 3208, 3710, 3840], "bonded_neighbours_Å": {"Si50": "H73 1.49, Si42 2.36, Si41 2.36, Si53 2.40", "F80": "Si49 1.63", "F83": "H84 0.96", "H84": "F83 0.96", "O85": "H86 0.96, H87 0.97", "H86": "O85 0.96", "H87": "O85 0.97"}, "loewdin_charges_e": {"Si50": 0.18, "F80": -0.48, "F83": -0.49, "H84": 0.46, "O85": -0.67, "H86": 0.43, "H87": 0.42, "mean of all atoms": 0.04}, "gap_eV": {"r²SCAN+rVV10": 1.71, "HSE06-D3(BJ)": 2.15}, "dipole_e_Å": -0.01}, {"state": "the path's start", "is": "a minimum", "energy_eV": -0.73, "lengths_Å": {"Si49–F83": 2.96, "O85–H84": 1.55, "Si41–H86": 4.84, "F83–H84": 0.96, "O85–H86": 0.97, "Si49–Si41": 2.36}}, {"state": "the saddle", "is": "a saddle", "energy_eV": 0.36, "lengths_Å": {"Si49–F83": 1.63, "O85–H84": 0.98, "Si41–H86": 1.95, "F83–H84": 2.64, "O85–H86": 1.12, "Si49–Si41": 2.85}, "angles_deg": {"H84–F83–Si49": 107, "Si41–Si49–F83": 75, "F83–H84–O85": 92, "H86–O85–H84": 102, "O85–H86–Si41": 171, "Si49–Si41–H86": 63}, "imaginary_wavenumber_per_cm": 201, "stiff_vibrations_per_cm": [1411, 1513, 1582, 2041, 3357, 3608], "bonded_neighbours_Å": {"Si41": "Si34 2.37, Si37 2.37, Si50 2.39, Si49 2.85", "Si49": "F81 1.62, F83 1.63, F80 1.65, Si48 2.39, Si41 2.85", "F83": "Si49 1.63", "H84": "O85 0.98", "O85": "H84 0.98, H87 0.99, H86 1.12", "H86": "O85 1.12"}, "loewdin_charges_e": {"Si41": -0.22, "Si49": 1.45, "F83": -0.5, "H84": 0.46, "O85": -0.48, "H86": 0.31, "mean of all atoms": 0.04}, "gap_eV": {"r²SCAN+rVV10": 1.49, "HSE06-D3(BJ)": 1.9}, "dipole_e_Å": 0.23}, {"state": "the path's end", "is": "a minimum", "energy_eV": -1.41, "lengths_Å": {"Si49–F83": 1.6, "O85–H84": 0.96, "Si41–H86": 1.48, "F83–H84": 1.83, "O85–H86": 3.3, "Si49–Si41": 4.04}, "stiff_vibrations_per_cm": [1630, 2196, 2244, 3758, 3863], "bonded_neighbours_Å": {"Si41": "H86 1.48, Si37 2.33, Si50 2.34, Si34 2.35", "Si49": "F81 1.59, F80 1.59, F83 1.60, Si48 2.35", "F83": "Si49 1.60", "H84": "O85 0.96", "O85": "H87 0.96, H84 0.96", "H86": "Si41 1.48"}, "loewdin_charges_e": {"Si41": 0.14, "Si49": 1.64, "F83": -0.47, "H84": 0.41, "O85": -0.72, "H86": -0.09, "mean of all atoms": 0.04}, "gap_eV": {"r²SCAN+rVV10": 1.8, "HSE06-D3(BJ)": 2.24}, "dipole_e_Å": -0.02}, {"state": "the surface after the step", "is": "a minimum", "lengths_Å": {"Si49–F83": 1.59, "Si41–H86": 1.49, "Si49–Si41": 3.7}, "stiff_vibrations_per_cm": [2152, 2170], "bonded_neighbours_Å": {"Si41": "H86 1.49, Si37 2.32, Si50 2.34, Si34 2.37", "Si49": "F81 1.58, F80 1.59, F83 1.59, Si48 2.33", "F83": "Si49 1.59", "H86": "Si41 1.49"}, "loewdin_charges_e": {"Si41": 0.16, "Si49": 1.66, "F83": -0.47, "H86": -0.1, "mean of all atoms": 0.04}, "gap_eV": {"r²SCAN+rVV10": 1.81, "HSE06-D3(BJ)": 2.25}, "band_edges_from_the_vacuum_eV": {"r²SCAN+rVV10": {"highest_filled": -5.55, "lowest_empty": -3.74}, "HSE06-D3(BJ)": {"highest_filled": -5.82, "lowest_empty": -3.57}}, "dipole_e_Å": -0.16}, {"state": "the leaving gas", "is": "a molecule of H₂O", "lengths_Å": {"O85–H84": 0.96}, "stiff_vibrations_per_cm": [1642, 3810, 3912], "bonded_neighbours_Å": {"H84": "O85 0.96", "O85": "H87 0.96, H84 0.96"}, "loewdin_charges_e": {"H84": 0.43, "O85": -0.73, "mean of all atoms": 0.04}, "homo_lumo_gap_eV": {"r²SCAN+rVV10": 7.22, "HSE06-D3(BJ)": 7.97}}]}, "structures": {"about": "Positions in Å of the reacting groups and the atoms that hold them, with the vacuum along +z. The minima and saddles are r²SCAN+rVV10's. The slab is periodic in its plane, so two bonded atoms may be printed a cell apart.", "the path's start": "Si34 2.73 8.17 12.48; Si37 5.39 5.40 12.33; Si41 4.14 6.77 13.80; Si48 1.36 4.02 13.68; Si49 2.63 5.45 15.03; Si50 5.98 7.68 14.97; F80 1.57 6.40 15.77; F81 3.28 4.52 16.15; F83 3.84 6.87 17.33; H84 3.20 7.56 17.52; O85 2.11 8.64 17.73; H86 2.33 9.50 17.36; H87 1.34 8.35 17.23", "the saddle": "Si34 2.74 8.19 12.42; Si37 5.35 5.39 12.36; Si41 4.00 6.72 13.79; Si48 1.42 4.00 13.75; Si49 2.66 4.95 15.56; Si50 5.94 7.64 14.84; F80 1.58 5.95 16.30; F81 2.50 3.61 16.47; F83 4.02 5.39 16.35; H84 3.80 7.97 16.87; O85 2.98 8.04 16.35; H86 3.26 7.49 15.41; H87 2.31 7.41 16.71", "the path's end": "Si34 2.72 8.19 12.45; Si37 5.45 5.41 12.23; Si41 4.20 6.79 13.63; Si48 1.30 3.97 13.83; Si49 1.73 4.67 16.03; Si50 5.95 7.61 14.96; F80 0.33 5.20 16.56; F81 2.15 3.43 16.93; F83 2.75 5.78 16.55; H84 2.89 7.61 16.49; O85 2.92 8.52 16.20; H86 3.35 5.82 14.36; H87 2.41 9.02 16.85"}, "run_times": ["r²SCAN+rVV10 relaxation, with the learned potential PET-MAD choosing the steps, 12 runs (80 to 87 atoms): 23 to 111 s each on 16 vCPUs (AMD EPYC, Intel Xeon).", "r²SCAN+rVV10 single point, with a search for lower electronic states, 15 runs (80 to 87 atoms): 44 to 274 s each on 16 vCPUs (AMD EPYC, Intel Xeon).", "search for the lowest product with the learned potential PET-MAD and D3(BJ), 3 runs (82 to 87 atoms): 173 to 282 s each on 16 vCPUs (AMD EPYC, Intel Xeon).", "r²SCAN+rVV10 relaxation of a molecule in the DFT code, with the learned potential PET-MAD choosing the steps, 3 runs (2 to 3 atoms): 11 to 27 s each on 8 vCPUs (AMD EPYC).", "r²SCAN+rVV10 single point of a molecule in the DFT code, with a search for lower electronic states, 3 runs (2 to 3 atoms): 12 to 28 s each on 8 vCPUs (AMD EPYC).", "relaxations with the learned potential PET-MAD and D3(BJ) (82 atoms): 130 s on 8 vCPUs (AMD EPYC).", "search for the step's paths with the learned potential PET-MAD and D3(BJ) (87 atoms): 5,798 s on 16 vCPUs (AMD EPYC).", "starts for a second search with the learned potential PET-MAD and D3(BJ) (87 atoms): 561 s on 8 vCPUs (AMD EPYC).", "searches for saddles and their ends with a learned potential, and not DFT (87 atoms): 77 s on one shared H100.", "single points on a second search's paths with the learned potential PET-MAD and D3(BJ) (87 atoms): 74 s on 4 vCPUs (AMD EPYC).", "r²SCAN+rVV10 search for saddles and their ends in the DFT code, with the learned potential PET-MAD choosing the steps (87 atoms): 1,118 s on 16 vCPUs (AMD EPYC).", "first guesses at the step's saddles with the learned potential PET-MAD and D3(BJ) (84 atoms): 258 s on 16 vCPUs (AMD EPYC).", "relaxations with a learned potential, and not DFT (84 atoms): 34 s on one shared H100.", "checks of the proposed structures with the learned potential PET-MAD and D3(BJ) (84 atoms): 19 s on 8 vCPUs (AMD EPYC).", "rev-vdW-DF2 single point of a molecule in the DFT code, with a search for lower electronic states, 3 runs (2 to 3 atoms): 9 to 13 s each on 8 vCPUs (AMD EPYC).", "RPBE single point of a molecule in the DFT code, with a search for lower electronic states, 3 runs (2 to 3 atoms): 6 to 12 s each on 8 vCPUs (AMD EPYC).", "HSE06-D3(BJ) single point of a molecule in the DFT code, with a search for lower electronic states, 3 runs (2 to 3 atoms): 12 to 16 s each on 8 vCPUs (AMD EPYC).", "ωB97M-V single point of a molecule in the DFT code, with a search for lower electronic states, 3 runs (2 to 3 atoms): 30 to 33 s each on 8 vCPUs (AMD EPYC).", "rev-vdW-DF2 single point, with a search for lower electronic states (82 atoms): 33 s on 16 vCPUs (AMD EPYC).", "RPBE single point, with a search for lower electronic states (82 atoms): 25 s on 16 vCPUs (AMD EPYC).", "HSE06-D3(BJ) single point, with a search for lower electronic states (82 atoms): 17 s on one H200.", "ωB97M-V single point, with a search for lower electronic states (82 atoms): 39 s on one H200.", "rev-vdW-DF2 single points on 4 structures in the DFT code, with a search for lower electronic states (87 atoms): 291 s on 16 vCPUs (Intel Xeon).", "RPBE single points on 4 structures in the DFT code, with a search for lower electronic states (87 atoms): 351 s on 16 vCPUs (Intel Xeon).", "HSE06-D3(BJ) single points on 4 structures in the DFT code, with a search for lower electronic states (87 atoms): 69 s on one H200.", "ωB97M-V single points on 4 structures in the DFT code, with a search for lower electronic states (87 atoms): 136 s on one H200.", "r²SCAN+rVV10 force constants by finite differences in the DFT code, 5 runs (82 to 87 atoms): 308 to 1,381 s each on 16 vCPUs (AMD EPYC, Intel Xeon).", "r²SCAN+rVV10 force constants by finite differences in the DFT code, 3 runs (2 to 3 atoms): 25 to 61 s each on 8 vCPUs (AMD EPYC).", "single points of a molecule or a capped cluster in HSE06-D3(BJ), ωB97M-V, r²SCAN+rVV10, in a triple-zeta basis, in the DFT code, 8 runs (2 to 25 atoms): 3 to 31 s each on 8 vCPUs (AMD EPYC).", "CCSD(T) of a molecule or a capped cluster in a triple-zeta basis, with MP2 in a quadruple-zeta one, in the DFT code, 2 runs (20 to 22 atoms): 130 to 154 s each on 16 vCPUs (AMD EPYC).", "CCSD(T) of a molecule or a capped cluster in a triple-zeta basis, with MP2 in a quadruple-zeta one, in the DFT code, 3 runs (2 to 3 atoms): 4 to 7 s each on 8 vCPUs (AMD EPYC).", "CCSD(T) of a molecule or a capped cluster in a triple-zeta basis, with MP2 in a quadruple-zeta one, in the DFT code, 3 runs (25 atoms): 83 to 360 s each on 32 vCPUs (AMD EPYC, Intel Xeon)."]}